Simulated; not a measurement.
{"formula": "Ga3Am(BO3)4", "space_group": "C2", "property": "effective masses", "method": {"name": "r²SCAN without spin–orbit coupling or phonons, as the bare bands' conductivity masses, averaged over each edge's carriers at 300 K", "program": "The DFT code and BoltzTraP2 26.3.1"}, "notes": ["A carrier's mass is the harmonic mean over directions.", "The distance to the next band is the least at one k-point, among the states within 0.1 eV of the edge.", "A density-of-states mass is that of one band with both spins which would hold as many carriers.", "The moments are held in their order, which a real crystal may have lost at 300 K. Another order, even of nearly the same energy, can halve or double a heavy mass.", "Values are capped at 50 mₑ. A heavier mass is only rough, and the interpolation's noise can make it far too light.", "In reality an actinide's 5f bands are much changed by spin–orbit coupling and by correlation, which are left out, so the figures for any edge that is made of them are only a rough guide.", "Coordinates of k are in the reciprocal axes of the conventional cell.", "The remaining notes are on the crystal's structure and ground state.", "Nearly all the compounds of Am from which the hull is built are copies of like elements' compounds, so a missing competing phase is likelier than usual.", "A partly filled 5f shell has several states in r²SCAN, and a calculation can end in one that is up to 0.1 eV per atom above the lowest, with another gap and another ranking of the magnetic orders. An order of the 5f electrons can distort a crystal far more here than it really does: in our tests it strained a cubic one by 3.5%. In our tests against measurement, r²SCAN bound trivalent americium too weakly, by about 0.8 eV for each Am atom, and tetravalent by 0.4. So it can make americium divalent where it really isn't.", "The ground state's moments on americium are the spins alone, without the orbital moments that spin–orbit coupling brings. In trivalent americium, the usual kind, the orbital moment cancels the spin, so americium may really have no moment.", "r²SCAN puts the filled 5f levels of americium too high and the empty ones too low, so the real gap may be much wider than r²SCAN's, as it was by 1.5 to 2 eV in our tests of three dioxides.", "With spin–orbit coupling a gap in r²SCAN is usually too narrow, so it needn't be nearer the real one than the gap without.", "r²SCAN can choose the wrong magnetic order, or give one to a crystal that really has none."], "caution": "Some of these results are doubtful; see the notes after them.", "values": {"electron_mass_mₑ": 26, "electron_masses_by_direction_mₑ": {"at 7° from a": 16, "at 7° from the normal to the ab plane": 37, "along b": 40}, "electron_density_of_states_mass_mₑ": 12, "effective_density_of_conduction_states_at_300_K_per_cm3": 1e+21, "conduction_bottom_at": "near k = (0.47, 0, −0.28)", "distance_to_the_next_conduction_band_of_its_spin_eV": 2.87, "distance_to_the_conduction_bottom_of_the_other_spin_eV": 2.56, "hole_mass_mₑ": "over 50", "hole_masses_by_direction_mₑ": {"along a": 29, "along b": "over 50", "normal to the ab plane": "over 50"}, "hole_density_of_states_mass_mₑ": 17, "effective_density_of_valence_states_at_300_K_per_cm3": 1.8e+21, "valence_top_at": "zone-boundary point k = (0, 1, 0)", "distance_to_the_next_valence_band_of_its_spin_eV": 0.1, "distance_to_the_valence_top_of_the_other_spin_eV": 1.59}, "structure": {"cell": {"a": 7.517, "b": 9.355, "c": 6.083, "beta": 113.99}, "sites": [["Ga", "2a", 0, 0, 0], ["Ga", "4c", 0.219, 0.6647, 0.5391], ["Am", "2a", 0, 0.418, 0], ["B", "2b", 0, 0.3872, 0.5], ["B", "2b", 0, 0.9459, 0.5], ["B", "4c", 0.2188, 0.7188, 0.0546], ["O", "2b", 0, 0.5348, 0.5], ["O", "2b", 0, 0.7981, 0.5], ["O", "4c", 0.0724, 0.0186, 0.3557], ["O", "4c", 0.1013, 0.32, 0.3893], ["O", "4c", 0.1699, 0.6351, 0.2049], ["O", "4c", 0.1967, 0.1585, 0.0885], ["O", "4c", 0.2038, 0.8652, 0.0419]], "relaxed_in": "r²SCAN", "starting_structure": "a guess, made by putting other elements into another crystal's structure, with its cell estimated from like compounds, by learned potentials and a fit to DFT's volumes"}, "ground_state": {"method": "r²SCAN", "program": "dft", "energy_above_hull_meV_per_atom": 10, "magnetic_order": "ferromagnetic", "kind_of_order_is_decided_in_this_method": false}, "notes_on_the_results": {"notes": ["Holes, whose edge lies at the zone-boundary point k = (0, 1, 0): 29.2 mₑ along a, 140 along b and 940 normal to the ab plane, with a harmonic mean of 71. Their density-of-states mass, that of one band with both spins which would hold as many carriers as all their valleys do, is 17.4 mₑ. At the edge's own wavevector, the next band of its spin lies 0.17 eV lower. Among the states within 0.1 eV of the edge, that vertical distance falls to about 0.10 eV. The other spin's edge lies about 1.59 eV lower.", "The gap of these bands, 0.78 eV, is well under HSE06's, 3.55, so their edges may be other states than the real ones, or have other shapes.", "The remaining notes are on the crystal's structure and ground state.", "The crystal's relaxation began in space group R32 with 20 atoms in the primitive cell, and didn't keep that symmetry.", "The magnetic order is undecided, since the lowest states are too close to rank with confidence."], "on_the_method": {"known_error": "We have no test on magnets or on bands as narrow as its electrons' and holes', whose masses depend strongly on the functional, and whose real carriers often hop as small polarons."}}, "run_times": {"this_property": ["r²SCAN single point with band energies, 5 runs (20 atoms, 192 k-points, spin-polarised): from 85 s to 2.8 min (both of those: bands at 320 k-points) on 16 vCPUs, summing to 9.6 min.", "BoltzTraP2, band interpolation and Boltzmann transport (20 atoms, 5 bands, 88 irreducible k-points): 5 s on 4 vCPUs (AMD EPYC).", "Together these used 2.6 vCPU-hours."]}}